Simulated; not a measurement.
{"formula": "Cs3ThI7", "space_group": "Cm", "property": "electric field gradients and quadrupole couplings", "method": {"name": "r²SCAN+rVV10", "program": "dft", "known_error": "In our tests on 74 crystals, 83 quadrupole couplings of various elements lay typically 10% from the measured ones, and within 25% four times in five, though small ones can be far off."}, "notes": ["The gradients are for atoms at rest. Vzz is the tensor's principal value of largest size. A coupling is the size of eQVzz/h, for the isotope's tabulated quadrupole moment Q (Stone, IAEA, INDC(NDS)-0833, 2021). A site's number counts its element's sites in the structure's order.", "Spin–orbit coupling is left out, which can move the gradients at and beside Th and I. In our tests it moved some heavy elements' by next to nothing, and Bi's in Bi₂Se₃ by over half.", "We haven't compared a gradient at Th with measurement, so the known error doesn't cover it.", "The remaining notes are on the crystal's structure and ground state.", "The gap of a halide in r²SCAN+rVV10 is typically 25 to 35% too narrow, by our tests.", "With spin–orbit coupling a gap in r²SCAN+rVV10 is usually too narrow, so it needn't be nearer the real one than the gap without."], "caution": "Some of these results are doubtful; see the notes after them.", "values": {"sites": {"Cs1": {"Vzz_1e21_V_per_m2": 2.79, "asymmetry": 0.44, "isotope": "133Cs", "quadrupole_coupling_size_MHz": 0.231, "highest_NQR_line_MHz": 0.049}, "Cs2": {"Vzz_1e21_V_per_m2": 2.7, "asymmetry": 0.89, "isotope": "133Cs", "quadrupole_coupling_size_MHz": 0.224, "highest_NQR_line_MHz": 0.044}, "Th": {"Vzz_1e21_V_per_m2": -4.65, "asymmetry": 0.87, "isotope": "229Th", "quadrupole_coupling_size_MHz": 350, "highest_NQR_line_MHz": 94.5}, "I1": {"Vzz_1e21_V_per_m2": 14.1, "asymmetry": 0.93, "Vzz_axis": "towards a neighbouring Th", "isotope": "127I", "quadrupole_coupling_size_MHz": 235, "highest_NQR_line_MHz": 63.0}, "I2": {"Vzz_1e21_V_per_m2": 15.0, "asymmetry": 0.27, "Vzz_axis": "towards a neighbouring Th", "isotope": "127I", "quadrupole_coupling_size_MHz": 249, "highest_NQR_line_MHz": 73.6}, "I3": {"Vzz_1e21_V_per_m2": 22.3, "asymmetry": 0.68, "Vzz_axis": "towards a neighbouring Th", "isotope": "127I", "quadrupole_coupling_size_MHz": 371, "highest_NQR_line_MHz": 103}, "I4": {"Vzz_1e21_V_per_m2": 20.5, "asymmetry": 0.88, "Vzz_axis": "towards a neighbouring Th", "isotope": "127I", "quadrupole_coupling_size_MHz": 342, "highest_NQR_line_MHz": 92.1}, "I5": {"Vzz_1e21_V_per_m2": 20.8, "asymmetry": 0.73, "Vzz_axis": "towards a neighbouring Th", "isotope": "127I", "quadrupole_coupling_size_MHz": 346, "highest_NQR_line_MHz": 95.6}}}, "structure": {"cell": {"a": 12.846, "b": 11.325, "c": 9.875, "beta": 127.2}, "sites": [["Cs", "2a", 0, 0, 0], ["Cs", "4b", 0.0204, 0.2892, 0.6188], ["Th", "2a", 0.5673, 0, 0.1712], ["I", "2a", 0.3646, 0, 0.2458], ["I", "2a", 0.7219, 0, 1.0235], ["I", "2a", 0.8598, 0, 0.5307], ["I", "4b", 0.1272, 0.2421, 0.3306], ["I", "4b", 0.3734, 0.1714, 0.8597]], "relaxed_in": "r²SCAN+rVV10", "starting_structure": "a calculated one from the Alexandria database"}, "ground_state": {"method": "r²SCAN+rVV10", "program": "dft", "energy_above_hull_meV_per_atom": 83, "magnetic_order": "none"}, "notes_on_the_results": {"notes": ["By Löwdin's projections, I3's p orbital along the axis of Vzz holds 1.67 electrons, and the two across it 1.82 each on average; I4's p orbital along the axis of Vzz holds 1.68 electrons, and the two across it 1.82 each on average; I5's p orbital along the axis of Vzz holds 1.66 electrons, and the two across it 1.83 each on average. These counts move charge from anions to cations, so they compare only between sites with like neighbours, and to about 0.03 electron. In our tests an imbalance of under 0.2 electron followed the gradient poorly.", "Where the asymmetry is near 1, Vzz's sign and axis say little."]}, "run_times": {"this_property": ["r²SCAN+rVV10 single point with electric field gradients (11 atoms, 75 k-points): 31 s on 16 vCPUs (Intel Xeon).", "r²SCAN+rVV10 single point (11 atoms, 75 k-points): 36 s on 16 vCPUs (Intel Xeon).", "Together these used 18 vCPU-minutes."]}}